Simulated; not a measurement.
{"formula": "AgCu4(AsO4)3", "space_group": "C2/c", "property": "magnetic ground state among collinear orders", "method": {"name": "r²SCAN", "program": "dft", "known_error": "On insulators without a U in our tests, it told rightly whether a magnet has a net moment or is an antiferromagnet in 124 of 135, missed measured ordered moments by 0.4 μB on average, and gave an order to 9 of 22 that really have none. Its competing phases and elements may have used one too. Put on one zero, their energies agreed within 0.13 meV per atom in nine of ten, but about one magnetic run in fifty ended in another state."}, "notes": ["The moments are spins alone, and a site's is that within a sphere whose radius is about 0.4 of its atom's shortest bond.", "A label such as Cu1 counts that element's sites, in the structure's order."], "caution": "Some of these results are doubtful; see the notes after them.", "structure": {"cell": {"a": 12.092, "b": 12.411, "c": 7.36, "beta": 118.47}, "sites": [["Ag", "4e", 0, 0.0111, 0.25], ["Cu", "4e", 0, 0.4949, 0.25], ["Cu", "4e", 0, 0.7351, 0.25], ["Cu", "8f", 0.221, 0.1569, 0.6391], ["As", "4e", 0, 0.2756, 0.25], ["As", "8f", 0.2276, 0.1188, 0.1198], ["O", "8f", 0.0446, 0.202, 0.4649], ["O", "8f", 0.1034, 0.3767, 0.2596], ["O", "8f", 0.1171, 0.3886, 0.8249], ["O", "8f", 0.145, 0.1682, 0.8769], ["O", "8f", 0.1692, 0.005, 0.6185], ["O", "8f", 0.2218, 0.1936, 0.3064]], "relaxed_in": "r²SCAN", "starting_structure": "a measured one from the Crystallography Open Database"}, "values": {"magnetic_order": "antiferromagnetic", "kind_of_order_is_decided_in_this_method": true, "net_moment_μB_per_formula_unit": 0.0, "site_moments_μB": {"Cu1": [0.62, -0.62], "Cu2": [0.7, -0.7], "Cu3": [0.68, -0.68], "O1": [0.05, -0.05], "O4": [0.05, -0.05], "O5": [0.05, -0.05], "O6": [0.06, -0.06]}, "list_of_orders": [{"order": "the ground state's order (spins opposed in all of the Cu1–Cu2 pairs at 2.96 Å, none of the Cu3–Cu3 pairs at 3.37 Å, all of the Cu2–Cu3 pairs at 3.43 Å and all of the Cu1–Cu3 pairs at 3.60 Å)", "energy_meV_per_magnetic_atom": -37}, {"order": "spins opposed in all of the Cu1–Cu2 pairs at 2.96 Å, half of the Cu3–Cu3 pairs at 3.37 Å, all of the Cu2–Cu3 pairs at 3.43 Å and all of the Cu1–Cu3 pairs at 3.60 Å", "energy_meV_per_magnetic_atom": -35}, {"order": "spins opposed in all of the Cu1–Cu2 pairs at 2.96 Å, none of the Cu3–Cu3 pairs at 3.37 Å, none of the Cu2–Cu3 pairs at 3.43 Å and all of the Cu1–Cu3 pairs at 3.60 Å", "energy_meV_per_magnetic_atom": -34}, {"order": "parallel spins", "energy_meV_per_magnetic_atom": 0}]}, "ground_state": {"method": "r²SCAN", "program": "dft", "energy_above_hull_meV_per_atom": 0}, "notes_on_the_results": {"notes": ["By their coarse meshes of k-points, the list's energies can be several meV off.", "Spins are opposed in all of the Cu1–Cu2 pairs at 2.98 Å and in none of the Cu3–Cu3 pairs at 3.38 Å.", "This is the lowest state found from 60 collinear starts. The list's distances and energies, per Cu, are from rougher runs with fewer k-points, on the structure relaxed from parallel spins. With the two compared states relaxed and with the full k-points, this state lies 40 meV per Cu below parallel spins. The list leaves out further states, from −33 up.", "Without a U, the gap in r²SCAN of a compound with moments on an open d shell can be several times too narrow."]}}